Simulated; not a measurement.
{"formula": "ZrTa5C5", "space_group": "C2/m", "property": "plasma frequency and Fermi velocity", "method": {"name": "r²SCAN", "program": "The DFT code and BoltzTraP2 26.3.1", "known_error": "In our tests on 28 metals, its plasma frequencies missed the measured ones by 13% in the median and were mostly too high, most of all in the magnets Fe and FeSn, at 1.7 and 2.6 times the measured."}, "notes": ["BoltzTraP2 interpolated the bands from 3172 irreducible k-points. The sums over the Fermi surface are at 300 K, without spin–orbit coupling. The plasma frequency is Drude's, unscreened. All electrons are taken to have one mean free path λ, which isn't calculated. Correlations that make electrons heavier are left out."], "structure": {"cell": {"a": 9.978, "b": 4.518, "c": 6.299, "beta": 108.54}, "sites": [["Zr", "2a", 0, 0, 0], ["Ta", "2c", 0, 0, 0.5], ["Ta", "4i", 0.3289, 0, 0.6679], ["Ta", "4i", 0.3299, 0, 0.1628], ["C", "2b", 0, 0.5, 0], ["C", "4i", 0.169, 0, 0.3401], ["C", "4i", 0.172, 0, 0.8316]], "relaxed_in": "r²SCAN", "starting_structure": "a calculated one from the Alexandria database"}, "values": {"plasma_frequency_eV": 3.86, "rms_fermi_velocity_1e5_m_per_s": 4.93, "resistivity_times_mean_free_path_1e-16_ohm_m2": 18.0, "lowest_plasma_frequency_eV": 3.41, "highest_plasma_frequency_eV": 4.1, "resistivity_times_mean_free_path_along_best_axis_1e-16_ohm_m2": 16.3, "resistivity_times_mean_free_path_along_worst_axis_1e-16_ohm_m2": 20.9}, "ground_state": {"method": "r²SCAN", "program": "dft", "energy_above_hull_meV_per_atom": 41, "magnetic_order": "none"}, "notes_on_the_results": {"notes": ["The plasma frequency is 4.10 eV at 9° from the normal to the ab plane, 4.02 along b and 3.41 at 9° from a, with a root mean square of 3.86.", "The resistivity times λ is 16.3 × 10⁻¹⁶ Ω m² at 2° from the normal to the ab plane, 17.4 along b and 20.9 at 2° from a, with a harmonic mean of 18.0."]}, "run_times": {"this_property": ["r²SCAN single point with band energies, 8 runs (11 atoms, 336 k-points): from 8 s (bands at 152 k-points) to 23 s (bands at 1,586 k-points) on 16 vCPUs (AMD EPYC), summing to 1.9 min.", "BoltzTraP2, band interpolation and Boltzmann transport, 3 runs (11 atoms, 5 bands): from 5 s (152 irreducible k-points) to 13 s (1,146 irreducible k-points) on 4 vCPUs (AMD EPYC), summing to 24 s.", "BoltzTraP2, band interpolation and Boltzmann transport (11 atoms, 5 bands, 3,172 irreducible k-points): 23 s on 32 vCPUs (AMD EPYC).", "Together these used 45 vCPU-minutes."]}}